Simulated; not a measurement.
{"formula": "KNaFe2Cl8", "space_group": "C2/m", "property": "refractive index and optical absorption", "method": {"name": "r²SCAN+U+rVV10 by independent particles, moved to HSE06's gap, without excitons, local fields, phonons or spin–orbit coupling", "program": "dft", "known_error": "We have no test on magnets, and in our tests on 54 other crystals with direct gaps over 1.2 eV, it missed the refractive index measured below the gap by 3% on average."}, "notes": ["In a magnet one shift for all transitions is crude, and those within an ion's own shell, which colour many such crystals, are missing.", "The onsets share the error of HSE06's gap. In our tests on 44 magnetic insulators of 3d metals, HSE06 missed the measured gap, mostly an edge of absorption, by 0.7 eV on average, and was usually too wide.", "The remaining notes are on the crystal's structure and ground state.", "In our tests on five chlorides and bromides, the gap in r²SCAN with a U was up to 1.5 eV too narrow.", "r²SCAN+U+rVV10 can choose the wrong magnetic order, or give one to a crystal that really has none."], "values": {"refractive_index_at_long_wavelengths": 1.71, "electronic_permittivity": 2.93, "refractive_index_at_589_nm": 1.77, "refractive_index_at_589_nm_by_polarisation": {"along a": 1.74, "along b": 1.76, "perpendicular to the ab plane": 1.8}, "birefringence_at_long_wavelengths": 0.044, "birefringence_at_589_nm": 0.053, "abbe_number": 16, "onset_of_direct_absorption_at_1_per_μm_eV": 3.74, "onset_above_band_gap_eV": 0.07, "onset_of_direct_absorption_at_10_per_μm_eV": 3.88, "direct_absorption_at_589_nm_per_μm": 0, "efficiency_of_an_ideal_solar_cell_0.5_μm_thick_by_direct_absorption_percent": 0.4}, "structure": {"cell": {"a": 10.184, "b": 7.331, "c": 9.183, "beta": 96.62}, "sites": [["K", "2a", 0, 0, 0], ["Na", "2c", 0, 0, 0.5], ["Fe", "4i", 0.4003, 0, 0.7275], ["Cl", "4i", 0.2692, 0, 0.5205], ["Cl", "4i", 0.3068, 0, 0.9319], ["Cl", "8j", -0.027, 0.2523, 0.271]], "relaxed_in": "r²SCAN+U+rVV10 (U = 2.5 eV on Fe)", "starting_structure": "a calculated one from the Alexandria database"}, "ground_state": {"method": "r²SCAN+U+rVV10", "program": "dft", "energy_above_hull_meV_per_atom": 25, "magnetic_order": "antiferromagnetic"}, "notes_on_the_results": {"notes": ["Every transition is moved up by 0.91 eV, which makes the least direct gap 3.71 eV, as in HSE06. The band gap in HSE06 is 3.67 eV, and without phonons nothing is absorbed between the two.", "The transition across r²SCAN+U+rVV10's least direct gap is forbidden or nearly so: its Kane energy 2|p|²/m is under 0.01 eV. The first transition at that point whose mean Kane energy is 1 eV or more lies 2.50 eV higher.", "The polarisations' onsets lie close together: their spread, from where one reaches 1 per μm to where all do, is 0.07 eV.", "Up to 11 eV, the mean ε₂, smoothed by 0.1 eV, has peaks of 3.4 at 4.1 eV, 2.0 at 6.1 eV and 2.9 at 7.0 eV."]}, "run_times": {"this_property": ["HSE06 single point with band energies (24 atoms, 12 k-points, bands at 5 k-points, spin-polarised): 57 s on 32 vCPUs (Intel Xeon).", "r²SCAN+U+rVV10 single point with independent-particle optics (24 atoms, 64 k-points, 32-point k-mesh for the optics, 247 bands, k·p interpolation between the k-points, spin-polarised): 2.5 min on 16 vCPUs (Intel Xeon).", "r²SCAN+U+rVV10 single point with independent-particle optics (24 atoms, 64 k-points, 1 k-point for the optics, 71 empty bands, spin-polarised): 67 s on 16 vCPUs (Intel Xeon).", "Together these used 88 vCPU-minutes."]}}